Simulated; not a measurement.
{"formula": "DyCu3Fe4O12", "space_group": "Im-3", "property": "infrared spectrum", "method": {"name": "r²SCAN+U (U = 2.5 eV on Fe), from the harmonic vibrations at Γ and the Born charges, with those charges from Berry phases, and with the electronic permittivity in PBEsol+U (U = 3.5 eV on Fe)", "program": "our DFT code", "known_error": "In our tests of r²SCAN on 200 measured infrared and Raman lines of 41 crystals, half of the frequencies were within 1.6% and nine in ten within 7%, soft ones worst, but no intensity was compared with a measurement; none of those tests used our PAW files with 4f in the core or was on a magnet."}, "notes": ["By symmetry, the optical modes are 2Ag + 2Eg + 4Tg, seen in Raman spectra alone; 11Tu, seen in infrared spectra alone; and 2Au + 2Eu, seen in neither.", "Only a few kinds of bond are examined in naming a mode's motion, so it may also stretch others.", "The lines are at their harmonic, transverse frequencies. Stability away from Γ wasn't calculated. Intensities are areas, averaged over directions and for a mole of the formula as it's written. A relative one has the largest as 100, and is null where symmetry forbids the line. Only the main shares of the kinetic energy are given.", "The remaining notes are on the crystal's structure and ground state.", "The measured crystal that matches it was made under high pressure, and may be only metastable at normal pressure.", "Dy is calculated as trivalent, with its 4f electrons held in the core, so their moment and levels are left out. Its PAW file is pslibrary's, regenerated with an added f projector that was set by agreement with VASP.", "r²SCAN binds monovalent Cu in oxides too weakly against divalent Cu and the metal, by about 0.1 eV for each Cu atom in our test against measurement. So it makes Cu₂O unstable against CuO and Cu, though the real one is stable.", "In our tests on oxides, the gap in r²SCAN with a U missed measured ones by 0.5 eV on average, and was about as often too wide as too narrow.", "r²SCAN+U can choose the wrong magnetic order, or give one to a crystal that really has none."], "caution": "Some of these results are doubtful; see the notes after them.", "values": {"infrared_active_lines": 11, "strongest_line_cm-1": 499, "its_intensity_km_per_mol": 11675, "total_intensity_km_per_mol": 19374, "highest_polar_longitudinal_frequency_cm-1": 612, "lines": [{"frequency_cm-1": 59, "symmetry": "Tu", "relative_intensity": 4, "raman_active": false, "kinetic_energy": "Dy 66%"}, {"frequency_cm-1": 151, "symmetry": "Tu", "relative_intensity": 1, "raman_active": false, "kinetic_energy": "Cu 59%, Fe 23%, O 17%"}, {"frequency_cm-1": 164, "symmetry": "Eu", "relative_intensity": null, "raman_active": false, "kinetic_energy": "Fe 92%"}, {"frequency_cm-1": 173, "symmetry": "Tu", "relative_intensity": 0, "raman_active": false, "kinetic_energy": "Cu 57%, O 28%"}, {"frequency_cm-1": 208, "symmetry": "Au", "relative_intensity": null, "raman_active": false, "kinetic_energy": "Fe 88%"}, {"frequency_cm-1": 227, "symmetry": "Tg", "relative_intensity": null, "raman_active": true, "kinetic_energy": "O 100%"}, {"frequency_cm-1": 233, "symmetry": "Tu", "relative_intensity": 7, "raman_active": false, "kinetic_energy": "Fe 54%, Cu 39%"}, {"frequency_cm-1": 276, "symmetry": "Tu", "relative_intensity": 29, "raman_active": false, "kinetic_energy": "O 54%, Fe 39%"}, {"frequency_cm-1": 309, "symmetry": "Tu", "relative_intensity": 0, "raman_active": false, "kinetic_energy": "Fe 72%, O 23%"}, {"frequency_cm-1": 334, "symmetry": "Tu", "relative_intensity": 5, "raman_active": false, "kinetic_energy": "Fe 44%, O 30%, Cu 26%"}, {"frequency_cm-1": 339, "symmetry": "Eg", "relative_intensity": null, "raman_active": true, "kinetic_energy": "O 100%"}, {"frequency_cm-1": 418, "symmetry": "Tu", "relative_intensity": 14, "raman_active": false, "kinetic_energy": "O 54%, Cu 33%"}, {"frequency_cm-1": 443, "symmetry": "Tg", "relative_intensity": null, "raman_active": true, "kinetic_energy": "O 100%"}, {"frequency_cm-1": 458, "symmetry": "Ag", "relative_intensity": null, "raman_active": true, "kinetic_energy": "O 100%"}, {"frequency_cm-1": 484, "symmetry": "Tg", "relative_intensity": null, "raman_active": true, "kinetic_energy": "O 100%", "motion": "stretches Cu–O"}, {"frequency_cm-1": 498, "symmetry": "Au", "relative_intensity": null, "raman_active": false, "kinetic_energy": "O 88%"}, {"frequency_cm-1": 499, "symmetry": "Tu", "relative_intensity": 100, "raman_active": false, "kinetic_energy": "O 86%"}, {"frequency_cm-1": 520, "symmetry": "Eu", "relative_intensity": null, "raman_active": false, "kinetic_energy": "O 92%"}, {"frequency_cm-1": 569, "symmetry": "Ag", "relative_intensity": null, "raman_active": true, "kinetic_energy": "O 100%", "motion": "stretches Cu–O"}, {"frequency_cm-1": 591, "symmetry": "Tu", "relative_intensity": 4, "raman_active": false, "kinetic_energy": "O 76%, Cu 23%", "motion": "stretches Cu–O"}, {"frequency_cm-1": 595, "symmetry": "Tg", "relative_intensity": null, "raman_active": true, "kinetic_energy": "O 100%"}, {"frequency_cm-1": 604, "symmetry": "Eg", "relative_intensity": null, "raman_active": true, "kinetic_energy": "O 100%", "motion": "stretches Cu–O"}, {"frequency_cm-1": 610, "symmetry": "Tu", "relative_intensity": 0, "raman_active": false, "kinetic_energy": "O 89%", "motion": "stretches Cu–O"}]}, "structure": {"cell": {"a": 7.361}, "sites": [["Dy", "2a", 0, 0, 0], ["Cu", "6b", 0, 0.5, 0.5], ["Fe", "8c", 0.25, 0.25, 0.25], ["O", "24g", 0, 0.1646, 0.3082]], "relaxed_in": "r²SCAN+U (U = 2.5 eV on Fe)", "starting_structure": "a measured one from the Crystallography Open Database"}, "ground_state": {"method": "r²SCAN+U", "program": "our DFT code", "energy_above_hull_meV_per_atom": 24, "magnetic_order_without_4f_moments": "antiferromagnetic"}, "notes_on_the_results": {"notes": ["HSE06 gave no electronic permittivity. The response to a field didn't converge with the k-points of our usual mesh, and no finer one was run. So PBEsol stood in for HSE06, with a U of 3.5 eV on Fe. In our tests PBEsol+U's value was 8 to 34% above HSE06's in seven magnets, and 81% in one with a narrow gap, so it doesn't compare well with another crystal's in HSE06.", "The Born charges, as means over directions and each element's atoms, are 4.26 for Dy, 2.01 for Cu, 4.55 for Fe and −2.37 for O. A line's dipole needn't follow from the mean Born charges, since their principal values run from 1.22 to 3.34 for Cu and from −3.07 to −1.22 for O. A flat surface's strongest phonon polariton, at which the permittivity is −1, lies at 562 cm⁻¹."]}, "run_times": {"this_property": ["Our DFT code, r²SCAN+U finite-difference Γ-point phonons with their ground state (40 atoms, 54 k-points, spin-polarised): 16 min on 16 vCPUs (AMD EPYC).", "Our DFT code, r²SCAN+U single point with Berry-phase polarisation, 9 runs (40 atoms, 5×5×5 k-mesh, spin-polarised): 29 s to 2.9 min each on 16 vCPUs (AMD EPYC), summing to 20 min.", "Our DFT code, HSE06 single point (40 atoms, 3×3×3 k-mesh, spin-polarised): 5.0 min on 16 vCPUs (AMD EPYC).", "Our DFT code, HSE06 DFPT permittivity and Born charges with their ground state (40 atoms, 3×3×3 k-mesh, spin-polarised): 32 min on 32 vCPUs (AMD EPYC).", "Our DFT code, PBEsol+U single point (40 atoms, 3×3×3 k-mesh, spin-polarised): 20 s on 4 vCPUs (AMD EPYC).", "Our DFT code, PBEsol+U single point (40 atoms, 5×5×5 k-mesh, spin-polarised): 16 s on 16 vCPUs (AMD EPYC).", "Our DFT code, PBEsol+U single point with band energies, 2 runs (40 atoms, 5×5×5 k-mesh, spin-polarised): 22 s (bands at 12 k-points) and 29 s (bands at 32 k-points) on 16 vCPUs (AMD EPYC).", "Our DFT code, PBEsol+U DFPT permittivity and Born charges with their ground state (40 atoms, 5×5×5 k-mesh, 8×8×8 k-mesh for the field's response in a reduced basis, spin-polarised): 7.7 min on 32 vCPUs (AMD EPYC).", "Together these used 33 vCPU-hours."]}}